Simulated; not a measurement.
{"subject": "A step of wet etching: the Si–Ge bond of Si(GeH₃)₃–GeH₃, attacked in water by HF, with 3 further water molecules", "context": "The cluster is a free molecule that stands for one site of SiGe, with no lattice to hold it. The etchant is met in dilute HF. Clusters and etchants are crossed systematically, so this needn't be a workable etch, and one step's rate isn't a film's etch rate.", "cluster_smiles": "[GeH3][Si:1]([GeH3])([GeH3])[GeH3:2]", "etchant_smiles": "[FH:3]", "numbered_atoms": "1 is the centre, 2 leaves it, and 3 or an atom like it attacks. Protons on N, O, S and halogens are free to move, so the names are of the starting forms.", "total_charge": 0, "method": {"search": "A learned potential (OrbMol-v2), with a correction for the solvent that we fitted to DFT, searched at random for the complexes, intermediates and saddles, with protons passing directly or by way of the other molecules. It kept only paths on which the named etchant breaks the named bond, though a water may bind the centre too, and which leave the cluster's other bonds whole. So an attack by another of the molecules, on another bond or on a capping group may be faster. Most of that search ran on a quicker network that we taught to copy the potential, which then refined the lowest. All structures are closed shells, so no path by way of radicals, or of the solid's own electrons and holes, was searched.", "structures_and_vibrations": "B3LYP-D4 in PySCF, in a C-PCM continuum of water with SMD's radii (but at least 2 Å for metals), then converged the lowest candidates, followed each saddle downhill to both its ends by relaxations in short steps, and gave the vibrations, by differences of its forces. Its basis is def2-SVP on H to F, and def2-TZVP on heavier atoms without the main groups' f functions, with diffuse functions on N, chalcogens and halogens. Every structure, vibration and energy here is from DFT or beyond. ", "energies": "Final energies are single points by PySCF, in the def2-TZVPD basis with density fitting, in SMD's continuum of water at 25 °C, with SMD18's radii for Br and I and at least 2 Å for each metal. Elements past Kr have def2's scalar-relativistic core potentials, and there is no other relativity, no spin–orbit coupling and no counterpoise correction. The second continuum is C-PCM, with 1.2 times the van der Waals radii (1.32 Å for H, and at least 2.4 Å for metals) and no surface tensions. The values in a vacuum are on the same structures. There most ions with two or more negative charges don't bind their last electrons, which only the basis holds in. CCSD(T) is a composite estimate of its basis limit in a vacuum, with ωB97M-V's solvation energy added: Hartree–Fock in quadruple zeta, MP2's correlation extrapolated from triple and quadruple zeta (both by PySCF), and Psi4's DLPNO-CCSD(T) less its local MP2 in triple zeta, with its normal cut-offs, but for a tight one on pairs and looser ones on triples. The bases are jun-cc-pV(n+d)Z for H, B to F and Al to Cl, cc-pwCVnZ for the d block, and aug-cc-pwCVnZ less its highest diffuse shell for the heavier p block, with core potentials from Cu on. The d block's outer cores and the heavier p block's d shells are correlated, and other cores are frozen. On 14 small reactions of ours, the local approximation was 0.014 eV (0.6% of their mean size) from canonical CCSD(T) on average, and at most 0.04 eV (3%), and bound every complex a little too weakly.", "charges_and_bond_orders": "Charges, Wiberg's bond orders (both in intrinsic atomic orbitals) and frontier levels are ωB97M-V's in SMD. Atoms are numbered by their lines in that point's own structure, and angles are in degrees.", "free_energies": "A free energy adds to each method's energy the zero-point and thermal terms of a rigid rotor and harmonic oscillator, with Grimme's free-rotor entropy for soft modes, at 1 mol/L. Each state is the lowest arrangement that was found for it, with no symmetry number or entropy of conformers, so values are for one bond. Changes of conformer and of hydrogen bonds, the moves of protons away from an intermediate's centre or within the reactants' and products' complexes, and a metal's uptake of water are all taken to be fast.", "barriers_and_rates": "The barrier is the largest rise in free energy along the path, from the separate reactants, their complex, or any intermediate that is reached before that rise's top. B3LYP-D4, with estimated thermal terms, judges which minima off the path are so reached. But where such a minimum seemed deep enough to raise the barrier, and its way in lay within about 30 kJ/mol of that top, ωB97M-V at 25 °C settles it for all methods. Every method's barrier is along the path that is lowest by ωB97M-V, which needn't be its own lowest. Rates are Eyring's, with no tunnelling or recrossing. The continuum is that of pure water at 25 °C at every temperature, which is a rough stand-in for a hot or concentrated bath, and its own entropy is counted in the energy. Bringing molecules together costs a gas's entropy here, so a barrier from the separate reactants probably grows too fast with temperature, by roughly 15 kJ/mol in 100 K, and these rates give no reliable activation energy."}, "known_errors": "These calculations missed their check against measurements, in every method. On 31 measured rates of molecules in water, ωB97M-V's barriers are 13 kJ/mol (17%) off on average, which is over a hundredfold in rate. It orders 49 of 53 clearly different pairs of molecules' rates rightly, but its differences are about as far off as the measured ones are large. Against 19 etch rates of Si, Ge and their compounds, each taken as one site's barrier, it's 27 kJ/mol (30%) off, and orders only 16 of 21 clear pairs rightly, so it doesn't predict selectivities. Its 22 activation energies are 30 kJ/mol (51%) too low on average. No molecule tested an oxidation, fluoride's attack on Si, or any bond of Si or Ge but Si–O, and nothing tested HfO₂, ZrO₂, a low-k film or any III–V compound but AlN. For bonds of Ge, ωB97M-V rightly makes SiGe slower than Si in TMAH, but with a barrier 40 kJ/mol (46%) too high. That of Ge in H₂O₂ is 57 (83%) too high, which wrongly makes it slower than Si there, though it really etches far faster. In our own tests, three new searches in place of the one, with an earlier and less thorough way of following them up, moved 102 barriers by 4 kJ/mol (6%) on average, 13 of them by over 10, and by at most 26. Converging and vibrating the structures again in a triple-zeta basis on every atom moved 21 smaller cases' barriers by 1.2 kJ/mol (1.4%) on average, and by at most 4. The forces leave out the grid's response. Adding it, on a finer grid, moved 34 structures' free energies by 0.3 kJ/mol on average (0.4% of a typical barrier), and by at most 3.", "separate_reactants": {"about": "The zero of every level is the cluster alone at 1 mol/L, and the etchant together with its waters at 1 mol/L, each in the continuum.", "cluster": {"centre": "Si2", "centre's_charge": -0.01, "centre's_neighbours": [{"atoms": "Si2–Ge5", "group": "GeH₃, which leaves", "length_ang": 2.39, "bond_order": 0.99, "charge": 0.26}, {"atoms": "Si2–Ge1", "group": "GeH₃", "length_ang": 2.391, "bond_order": 0.99, "charge": 0.26, "angle_from_the_leaving_atom": 110}, {"atoms": "Si2–Ge3", "group": "GeH₃", "length_ang": 2.39, "bond_order": 0.99, "charge": 0.26, "angle_from_the_leaving_atom": 110}, {"atoms": "Si2–Ge4", "group": "GeH₃", "length_ang": 2.39, "bond_order": 0.99, "charge": 0.26, "angle_from_the_leaving_atom": 109}], "highest_filled_eV": -9.429, "lowest_empty_eV": 1.187}, "etchant_with_its_waters": {"molecules": "HF + 3 H₂O", "highest_filled_eV": -11.694}}, "mechanism": "associative: the centre takes a new group, and the bond breaks afterwards", "lowest_path_found": [{"point": "the reactants' complex", "molecules": "Ge₄SiH₁₂ + HF + 3 H₂O", "free_energy_at_25_C_kJ_per_mol": {"ωB97M-V": 27.3, "PBE0-D3(BJ)": 26.5, "r²SCAN-D4": 27.8, "LC-ωPBE-D3(BJ)": 26.2, "ωB97M-V in C-PCM": 42.3}, "energy_without_thermal_terms_by_ωB97M-V_kJ_per_mol": -23.7, "centre": "Si2", "centre's_charge": -0.02, "centre's_neighbours": [{"atoms": "Si2–Ge5", "group": "GeH₃, which leaves", "length_ang": 2.393, "bond_order": 0.99, "charge": 0.25}, {"atoms": "Si2–Ge1", "group": "GeH₃", "length_ang": 2.39, "bond_order": 0.99, "charge": 0.26, "angle_from_the_leaving_atom": 109}, {"atoms": "Si2–Ge3", "group": "GeH₃", "length_ang": 2.391, "bond_order": 0.99, "charge": 0.26, "angle_from_the_leaving_atom": 109}, {"atoms": "Si2–Ge4", "group": "GeH₃", "length_ang": 2.393, "bond_order": 0.99, "charge": 0.25, "angle_from_the_leaving_atom": 112}]}, {"point": "saddle 1", "what": "Between the two ends of its descents, Si2–F6 forms, H22 moves from F6 to O8 and H26 moves from O8 to O7.", "unstable_mode_per_cm": "62i", "that_mode_mostly_changes": ["F6–H22"], "free_energy_at_25_C_kJ_per_mol": {"ωB97M-V": 103.1, "PBE0-D3(BJ)": 106.0, "r²SCAN-D4": 102.3, "LC-ωPBE-D3(BJ)": 114.5, "ωB97M-V in C-PCM": 127.1}, "energy_without_thermal_terms_by_ωB97M-V_kJ_per_mol": 46.7, "centre": "Si2", "centre's_charge": 0.44, "centre's_neighbours": [{"atoms": "Si2–Ge5", "group": "GeH₃, which leaves", "length_ang": 2.599, "bond_order": 0.68, "charge": -0.04}, {"atoms": "Si2–Ge1", "group": "GeH₃", "length_ang": 2.398, "bond_order": 0.94, "charge": 0.2, "angle_from_the_leaving_atom": 89}, {"atoms": "Si2–Ge3", "group": "GeH₃", "length_ang": 2.401, "bond_order": 0.94, "charge": 0.19, "angle_from_the_leaving_atom": 89}, {"atoms": "Si2–Ge4", "group": "GeH₃", "length_ang": 2.406, "bond_order": 0.93, "charge": 0.21, "angle_from_the_leaving_atom": 90}, {"atoms": "Si2–F6", "group": "F", "length_ang": 1.797, "bond_order": 0.34, "charge": -0.69, "hydrogen_bonds_accepted": 0, "angle_from_the_leaving_atom": 179}], "other_changing_bonds": [{"atoms": "F6–H22", "length_ang": 2.904, "bond_order": 0}, {"atoms": "O7–H26", "length_ang": 1.046, "bond_order": 0.61}, {"atoms": "O8–H26", "length_ang": 1.48, "bond_order": 0.21}]}, {"point": "intermediate 1", "what": "an adduct", "molecules": "Ge₄SiH₁₂F⁻ + H₃O⁺ + 2 H₂O", "free_energy_at_25_C_kJ_per_mol": {"ωB97M-V": 90.4, "PBE0-D3(BJ)": 91.8, "r²SCAN-D4": 87.4, "LC-ωPBE-D3(BJ)": 98.7, "ωB97M-V in C-PCM": 107.9}, "energy_without_thermal_terms_by_ωB97M-V_kJ_per_mol": 36.5, "centre": "Si2", "centre's_charge": 0.34, "centre's_neighbours": [{"atoms": "Si2–Ge5", "group": "GeH₃, which leaves", "length_ang": 2.398, "bond_order": 0.95, "charge": 0.22}, {"atoms": "Si2–Ge1", "group": "GeH₃", "length_ang": 2.394, "bond_order": 0.96, "charge": 0.22, "angle_from_the_leaving_atom": 117}, {"atoms": "Si2–Ge3", "group": "GeH₃", "length_ang": 2.548, "bond_order": 0.75, "charge": -0.0, "angle_from_the_leaving_atom": 90}, {"atoms": "Si2–Ge4", "group": "GeH₃", "length_ang": 2.398, "bond_order": 0.95, "charge": 0.21, "angle_from_the_leaving_atom": 125}, {"atoms": "Si2–F6", "group": "F", "length_ang": 1.913, "bond_order": 0.26, "charge": -0.66, "hydrogen_bonds_accepted": 1, "angle_from_the_leaving_atom": 90}]}, {"point": "held point 1", "what": "No lower saddle was found for this part, in which Si2–Ge5 breaks. In its place this is the structure relaxed with Si2–Ge5 held apart, from which DFT falls to the bonded side when it's let go.", "force_left_on_that_bond_eV_per_ang": 0.07, "free_energy_at_25_C_kJ_per_mol": {"ωB97M-V": 123.2, "PBE0-D3(BJ)": 131.9, "r²SCAN-D4": 125.3, "LC-ωPBE-D3(BJ)": 144.1, "ωB97M-V in C-PCM": 143.8}, "energy_without_thermal_terms_by_ωB97M-V_kJ_per_mol": 71.3, "centre": "Si2", "centre's_charge": 0.64, "centre's_neighbours": [{"atoms": "Si2–Ge5", "group": "GeH₃, which leaves", "length_ang": 3.908, "bond_order": 0.05, "charge": -0.36}, {"atoms": "Si2–Ge1", "group": "GeH₃", "length_ang": 2.401, "bond_order": 0.96, "charge": 0.21, "angle_from_the_leaving_atom": 84}, {"atoms": "Si2–Ge3", "group": "GeH₃", "length_ang": 2.402, "bond_order": 0.96, "charge": 0.21, "angle_from_the_leaving_atom": 72}, {"atoms": "Si2–Ge4", "group": "GeH₃", "length_ang": 2.4, "bond_order": 0.96, "charge": 0.22, "angle_from_the_leaving_atom": 74}, {"atoms": "Si2–F6", "group": "F", "length_ang": 1.667, "bond_order": 0.57, "charge": -0.6, "hydrogen_bonds_accepted": 0, "angle_from_the_leaving_atom": 173}]}, {"point": "intermediate 2", "what": "an intermediate with the bond broken and a new group on the centre", "molecules": "Ge₃SiH₉F + GeH₃⁻ + H₃O⁺ + 2 H₂O", "free_energy_at_25_C_kJ_per_mol": {"ωB97M-V": 107.6, "PBE0-D3(BJ)": 114.7, "r²SCAN-D4": 110.5, "LC-ωPBE-D3(BJ)": 126.8, "ωB97M-V in C-PCM": 122.1}, "energy_without_thermal_terms_by_ωB97M-V_kJ_per_mol": 59.6, "centre": "Si2", "centre's_charge": 0.62, "centre's_neighbours": [{"atoms": "Si2–Ge5", "group": "GeH₃, which leaves", "length_ang": 3.85, "bond_order": 0.05, "charge": -0.25}, {"atoms": "Si2–Ge1", "group": "GeH₃", "length_ang": 2.398, "bond_order": 0.96, "charge": 0.23, "angle_from_the_leaving_atom": 75}, {"atoms": "Si2–Ge3", "group": "GeH₃", "length_ang": 2.4, "bond_order": 0.96, "charge": 0.22, "angle_from_the_leaving_atom": 76}, {"atoms": "Si2–Ge4", "group": "GeH₃", "length_ang": 2.398, "bond_order": 0.96, "charge": 0.22, "angle_from_the_leaving_atom": 80}, {"atoms": "Si2–F6", "group": "F", "length_ang": 1.677, "bond_order": 0.54, "charge": -0.61, "hydrogen_bonds_accepted": 0, "angle_from_the_leaving_atom": 177}]}, {"point": "saddle 2", "what": "Between the two ends of its descents, H24 moves from O7 to Ge5 and H26 moves from O8 to O7.", "unstable_mode_per_cm": "516i", "that_mode_mostly_changes": ["O7–H26", "O8–H26"], "free_energy_at_25_C_kJ_per_mol": {"ωB97M-V": 112.3, "PBE0-D3(BJ)": 118.0, "r²SCAN-D4": 112.4, "LC-ωPBE-D3(BJ)": 130.5, "ωB97M-V in C-PCM": 132.5}, "energy_without_thermal_terms_by_ωB97M-V_kJ_per_mol": 70.5, "centre": "Si2", "centre's_charge": 0.62, "centre's_neighbours": [{"atoms": "Si2–Ge5", "group": "GeH₃, which leaves", "length_ang": 3.841, "bond_order": 0.05, "charge": -0.29}, {"atoms": "Si2–Ge1", "group": "GeH₃", "length_ang": 2.398, "bond_order": 0.96, "charge": 0.23, "angle_from_the_leaving_atom": 81}, {"atoms": "Si2–Ge3", "group": "GeH₃", "length_ang": 2.398, "bond_order": 0.96, "charge": 0.22, "angle_from_the_leaving_atom": 76}, {"atoms": "Si2–Ge4", "group": "GeH₃", "length_ang": 2.399, "bond_order": 0.96, "charge": 0.22, "angle_from_the_leaving_atom": 75}, {"atoms": "Si2–F6", "group": "F", "length_ang": 1.679, "bond_order": 0.54, "charge": -0.62, "hydrogen_bonds_accepted": 0, "angle_from_the_leaving_atom": 176}], "other_changing_bonds": [{"atoms": "O7–H24", "length_ang": 1.026, "bond_order": 0.67}, {"atoms": "O7–H26", "length_ang": 1.214, "bond_order": 0.41}, {"atoms": "O8–H26", "length_ang": 1.205, "bond_order": 0.42}]}, {"point": "the products' complex", "molecules": "Ge₃SiH₉F + GeH₄ + 3 H₂O", "free_energy_at_25_C_kJ_per_mol": {"ωB97M-V": -18.3, "PBE0-D3(BJ)": 11.6, "r²SCAN-D4": 1.0, "LC-ωPBE-D3(BJ)": -6.3, "ωB97M-V in C-PCM": -8.9}, "energy_without_thermal_terms_by_ωB97M-V_kJ_per_mol": -57.2, "centre": "Si2", "centre's_charge": 0.65, "centre's_neighbours": [{"atoms": "Si2–Ge5", "group": "GeH₄, which leaves", "length_ang": 4.207, "bond_order": 0, "charge": 0.39}, {"atoms": "Si2–Ge1", "group": "GeH₃", "length_ang": 2.398, "bond_order": 0.96, "charge": 0.22}, {"atoms": "Si2–Ge3", "group": "GeH₃", "length_ang": 2.399, "bond_order": 0.96, "charge": 0.23}, {"atoms": "Si2–Ge4", "group": "GeH₃", "length_ang": 2.397, "bond_order": 0.96, "charge": 0.22}, {"atoms": "Si2–F6", "group": "F", "length_ang": 1.67, "bond_order": 0.56, "charge": -0.61, "hydrogen_bonds_accepted": 0}]}], "barrier": {"at_25_C_kJ_per_mol": {"ωB97M-V": 123.2, "PBE0-D3(BJ)": 131.9, "r²SCAN-D4": 125.3, "LC-ωPBE-D3(BJ)": 144.1, "ωB97M-V in C-PCM": 143.8}, "range_over_the_methods_kJ_per_mol": 20.9, "that_range_as_percent_of_ωB97M-V's_barrier": 17, "by_ωB97M-V_it_runs": "from the separate reactants to held point 1", "its_parts_by_ωB97M-V_kJ_per_mol": {"energy_in_a_vacuum": 132.0, "the_continuum": -60.7, "zero_point_energy": -0.4, "thermal_enthalpy": 0.3, "minus_T_times_entropy": 52.0}, "the_same_rise_by_the_structures'_B3LYP-D4_kJ_per_mol": 141.1}, "rates": [{"celsius": 25, "barrier_by_ωB97M-V_kJ_per_mol": 123.2, "log10_of_the_rate_per_second_with_1_mol_per_L_of_etchant": {"ωB97M-V": -8.8, "PBE0-D3(BJ)": -10.3, "r²SCAN-D4": -9.2, "LC-ωPBE-D3(BJ)": -12.4, "ωB97M-V in C-PCM": -12.4}, "log10_of_the_dilute_rate_constant_from_the_separate_reactants_by_ωB97M-V_L_per_mol_s": -8.8}, {"celsius": 80, "barrier_by_ωB97M-V_kJ_per_mol": 132.9, "log10_of_the_rate_per_second_with_1_mol_per_L_of_etchant": {"ωB97M-V": -6.8, "PBE0-D3(BJ)": -8.1, "r²SCAN-D4": -7.1, "LC-ωPBE-D3(BJ)": -9.9, "ωB97M-V in C-PCM": -9.8}}], "net_reaction": {"about": "That bond's reaction with the neutral reagent, between separate molecules in the continuum with no explicit water, each at 1 mol/L but for water, which is pure. Against eight measured equilibria, ωB97M-V's net reactions are 28 kJ/mol (109%) too favourable for the four in which HF replaces a borate's OH, and 6 (47%) off on average for the rest. Against the NBS tables (Wagman et al., J. Phys. Chem. Ref. Data 11, Suppl. 2, 1982), ωB97M-V in SMD hydrates a lone HF 14 kJ/mol (43%) too weakly, and a water 4 kJ/mol (16%) too strongly, which by itself makes the side with HF too high.", "smiles": "F + [GeH3][Si]([GeH3])([GeH3])[GeH3] >> F[Si]([GeH3])([GeH3])[GeH3] + [GeH4]", "free_energy_at_25_C_kJ_per_mol": {"ωB97M-V": -72.3, "PBE0-D3(BJ)": -52.2, "r²SCAN-D4": -69.0, "LC-ωPBE-D3(BJ)": -60.0, "CCSD(T)": -64.9, "ωB97M-V in C-PCM": -71.3}, "energy_without_thermal_terms_by_ωB97M-V_kJ_per_mol": -59.8}, "other_saddles_or_held_points": {"about": "These are the structures' own B3LYP-D4 energies, with no thermal terms, above the reactants' complex. None is on the paths above.", "list": [{"between": ["the reactants' complex", "intermediate 2"], "is_a_saddle": true, "energy_kJ_per_mol": 117.4, "changing_bonds_ang": ["Si–Ge 3.10"]}]}, "starts_in_the_search": 8805, "doubts": ["Some of these results are doubtful; see the notes after them."], "series": ["Si–GeH₃, with H or GeH₃ on the centre, in which what changes is the number of GeH₃ groups on the centre", "Si–GeH₃, with OH or GeH₃ on the centre, in which what changes is the number of GeH₃ groups on the centre", "Si–GeH₃, with F or GeH₃ on the centre, in which what changes is the number of GeH₃ groups on the centre", "Si–GeH₃, with GeH₃ or OSiH₃ on the centre, in which what changes is the number of OSiH₃ groups on the centre", "Si(GeH₃)₃–GeH₃ with each etchant"], "structures_ang": {"the separate cluster": ["Ge 1.841 -1.456 0.457", "Si -0.002 -0.003 0.002", "Ge -2.052 -1.191 0.312", "Ge 0.139 0.776 -2.253", "Ge 0.071 1.870 1.486", "H 1.792 -1.970 1.913", "H 1.818 -2.680 -0.484", "H 3.182 -0.719 0.255", "H -2.167 -1.719 1.758", "H -2.137 -2.396 -0.649", "H -3.263 -0.273 0.038", "H 0.094 -0.407 -3.244", "H -1.035 1.722 -2.582", "H 1.457 1.546 -2.484", "H 1.375 2.672 1.290", "H -1.120 2.818 1.228", "H 0.008 1.409 2.958"], "the reactants' complex": ["Ge -2.394 0.057 -1.912", "Si -0.257 -0.942 -1.524", "Ge 0.018 -2.844 -2.946", "Ge -0.138 -1.654 0.758", "Ge 1.447 0.658 -2.035", "F -1.405 1.961 3.282", "O 1.918 1.355 1.577", "O 0.921 0.608 4.036", "O -0.498 2.405 1.090", "H -2.570 1.303 -1.014", "H -2.543 0.509 -3.381", "H -3.540 -0.925 -1.590", "H -0.075 -2.436 -4.432", "H -1.073 -3.900 -2.667", "H 1.394 -3.506 -2.717", "H 1.328 -1.821 1.209", "H -0.847 -3.017 0.920", "H -0.826 -0.647 1.700", "H 2.783 0.266 -1.368", "H 1.675 0.726 -3.561", "H 1.063 2.070 -1.549", "H 0.064 1.070 3.930", "H 0.409 1.987 1.125", "H 2.175 0.569 1.071", "H 1.672 1.018 2.473", "H 1.348 1.041 4.792", "H -1.059 2.151 2.336", "H -0.988 1.938 0.395"], "saddle 1": ["Ge -1.308 -1.728 -3.008", "Si -0.192 -0.729 -1.136", "Ge 0.518 1.551 -1.381", "Ge 0.015 -2.063 0.856", "Ge -2.496 0.148 -0.314", "F 1.415 -1.335 -1.662", "O 1.829 1.997 2.074", "O 3.168 0.171 0.954", "O -0.403 1.121 2.836", "H -2.064 -0.663 -3.843", "H -0.386 -2.490 -3.998", "H -2.383 -2.743 -2.543", "H -0.094 2.148 -2.674", "H 2.054 1.741 -1.497", "H 0.044 2.473 -0.231", "H -0.239 -3.557 0.527", "H 1.442 -2.023 1.473", "H -0.957 -1.705 2.007", "H -3.581 -0.917 0.083", "H -2.433 1.003 1.012", "H -3.324 1.118 -1.233", "H 3.150 0.307 -0.009", "H 0.897 1.615 2.368", "H 1.656 2.691 1.412", "H 2.701 -0.674 1.093", "H 2.373 1.242 1.596", "H -1.068 1.108 2.118", "H -0.333 0.193 3.120"], "intermediate 1": ["Ge 0.284 -1.873 -2.989", "Si 0.147 -0.699 -0.908", "Ge 1.814 -2.303 0.160", "Ge 1.664 1.125 -0.554", "Ge -1.543 -1.407 0.639", "F -1.095 0.527 -1.691", "O -0.853 3.090 1.463", "O 0.153 1.244 2.921", "O -2.419 2.151 -0.187", "H -0.246 -3.320 -2.832", "H 1.756 -2.001 -3.452", "H -0.502 -1.234 -4.161", "H 1.508 -3.832 0.022", "H 3.282 -2.199 -0.376", "H 2.004 -2.129 1.704", "H 2.841 1.007 -1.555", "H 1.066 2.541 -0.740", "H 2.310 1.087 0.854", "H -2.929 -0.732 0.490", "H -1.108 -1.185 2.113", "H -1.764 -2.934 0.510", "H -1.920 1.525 -0.789", "H -0.450 2.336 2.041", "H -1.545 2.657 0.741", "H -0.317 0.405 2.760", "H 1.057 1.078 2.601", "H -0.116 3.477 0.955", "H -3.080 1.598 0.262"], "held point 1": ["Ge -0.363 -0.560 -2.155", "Si -2.102 -0.998 -0.559", "Ge -1.586 -2.893 0.824", "Ge -3.027 0.887 0.603", "Ge 0.601 0.124 2.031", "F -3.370 -1.524 -1.505", "O 2.549 1.826 -1.476", "O 3.624 0.021 -0.052", "O 0.464 2.482 -0.296", "H -0.571 -1.519 -3.351", "H -0.420 0.884 -2.692", "H 1.035 -0.818 -1.569", "H -2.118 -4.160 0.116", "H -0.068 -3.056 1.024", "H -2.259 -2.797 2.207", "H -4.532 0.960 0.242", "H -2.913 0.736 2.131", "H -2.380 2.218 0.178", "H -0.088 -0.846 3.087", "H 1.362 1.013 3.122", "H 1.854 -0.849 1.763", "H 0.305 1.743 0.362", "H 2.315 1.415 -2.328", "H 1.634 2.113 -0.997", "H 2.997 1.089 -0.895", "H 4.378 0.357 0.460", "H -0.301 2.449 -0.894", "H 2.978 -0.294 0.619"], "intermediate 2": ["Ge -2.226 1.640 1.010", "Si -2.233 -0.389 -0.268", "Ge -0.457 -0.605 -1.868", "Ge -2.704 -2.379 0.984", "Ge 0.935 -0.608 1.909", "F -3.583 -0.212 -1.245", "O 3.442 -0.544 -1.923", "O 1.531 2.994 -0.652", "O 3.012 1.006 0.108", "H -0.832 2.300 1.032", "H -2.642 1.377 2.472", "H -3.221 2.657 0.403", "H 0.511 -1.752 -1.511", "H -1.059 -0.904 -3.261", "H 0.366 0.694 -1.981", "H -2.743 -2.091 2.498", "H -4.083 -2.949 0.570", "H -1.644 -3.467 0.724", "H -0.443 -0.630 1.076", "H 0.918 -2.163 2.243", "H 0.265 -0.128 3.268", "H 4.227 -1.103 -1.806", "H 2.699 -1.165 -2.001", "H 3.191 0.397 -0.693", "H 2.443 1.791 -0.216", "H 1.197 2.812 -1.546", "H 2.395 0.458 0.762", "H 0.738 2.966 -0.089"], "saddle 2": ["Ge -1.511 -2.915 1.864", "Si -1.405 -0.623 1.167", "Ge 0.433 0.624 2.071", "Ge -1.925 -0.255 -1.146", "Ge 1.637 -1.976 -0.749", "F -2.701 0.087 1.964", "O 1.967 0.674 -2.611", "O 1.880 2.516 -1.046", "O -0.592 3.295 -0.632", "H -1.725 -3.856 0.662", "H -0.217 -3.339 2.588", "H -2.692 -3.119 2.845", "H 0.015 2.106 2.213", "H 0.784 0.102 3.482", "H 1.707 0.566 1.210", "H -0.833 0.546 -1.875", "H -2.102 -1.601 -1.881", "H -3.253 0.531 -1.263", "H 1.243 -3.478 -1.118", "H 0.272 -1.680 0.060", "H 2.467 -2.349 0.560", "H -0.945 2.832 0.146", "H -0.634 4.237 -0.398", "H 1.932 -0.201 -2.076", "H 2.215 2.192 -0.191", "H 1.900 1.594 -1.821", "H 0.928 2.813 -0.877", "H 1.154 0.679 -3.147"], "the products' complex": ["Ge 0.469 0.535 1.766", "Si 0.785 0.407 -0.608", "Ge 0.190 2.392 -1.815", "Ge 0.000 -1.619 -1.620", "Ge 3.435 -2.529 0.829", "F 2.444 0.330 -0.780", "O -3.006 -1.738 0.977", "O -2.735 2.884 0.858", "O -2.021 0.508 -0.317", "H -0.293 1.814 2.170", "H 1.845 0.565 2.467", "H -0.314 -0.680 2.298", "H -0.924 2.111 -2.844", "H 1.420 2.935 -2.578", "H -0.305 3.505 -0.867", "H -0.513 -2.618 -0.565", "H 1.151 -2.298 -2.396", "H -1.146 -1.337 -2.613", "H 3.778 -2.659 -0.665", "H 1.922 -2.307 0.993", "H 3.840 -3.822 1.560", "H 4.199 -1.340 1.434", "H -2.657 -0.933 0.530", "H -2.321 -2.406 0.824", "H -2.246 3.551 0.348", "H -2.284 2.867 1.717", "H -2.305 1.358 0.102", "H -2.408 0.525 -1.206"]}, "notes_on_the_results": {"doubts": ["The highest point of the climb is held point 1, and no saddle, so the barrier is only a rough one."]}, "run_times": ["search by a learned potential (OrbMol-v2) plus a model of solvation (28 atoms): 791 s on 32 vCPUs (Intel Xeon).", "convergence of saddles, with the descents to their ends, by B3LYP-D4 in C-PCM water, in PySCF, 5 runs (28 atoms): 876 to 2,203 s each on 16 vCPUs (AMD EPYC, Intel Xeon).", "relaxation of the lowest candidates by B3LYP-D4 in C-PCM water, in PySCF, 4 runs (28 atoms): 520 to 942 s each on 16 vCPUs (AMD EPYC, Intel Xeon).", "vibrations by B3LYP-D4 in C-PCM water, in PySCF, 7 runs (28 atoms): 737 to 874 s each on 32 vCPUs (AMD EPYC, Intel Xeon).", "search by a learned potential (OrbMol-v2) plus a model of solvation, 3 runs (11 to 17 atoms): 27 to 238 s each on 16 vCPUs (AMD EPYC).", "relaxation of the lowest candidates by B3LYP-D4 in C-PCM water, in PySCF, 2 runs (14 to 17 atoms): 53 to 55 s each on 8 vCPUs (AMD EPYC, Intel Xeon).", "vibrations by B3LYP-D4 in C-PCM water, in PySCF, 2 runs (14 to 17 atoms): 183 to 313 s each on 16 vCPUs (AMD EPYC, Intel Xeon).", "relaxation of the lowest candidates by B3LYP-D4 in C-PCM water, in PySCF, 3 runs (2 to 11 atoms): 12 to 117 s each on 4 vCPUs (AMD EPYC).", "vibrations by B3LYP-D4 in C-PCM water, in PySCF, 3 runs (2 to 11 atoms): 7 to 113 s each on 4 vCPUs (AMD EPYC).", "search by a learned potential (OrbMol-v2) plus a model of solvation, 2 runs (2 to 5 atoms): 11 to 15 s each on 4 vCPUs (AMD EPYC).", "def2-TZVPD single points in PySCF, in four functionals in SMD water, and in ωB97M-V also in C-PCM and a vacuum, 7 runs (28 atoms): 546 to 847 s each on 8 vCPUs (AMD EPYC).", "def2-TZVPD single points in PySCF, in four functionals in SMD water, and in ωB97M-V also in C-PCM and a vacuum, 5 runs (2 to 17 atoms): 11 to 274 s each on 4 vCPUs (AMD EPYC)."]}